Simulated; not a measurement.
{"title": "HBr splitting its H–Br bond, from starts over TiBr₃ and O, on bare anatase TiO₂(001) (after 3 HBr)", "sort": "a cation's further halogenation", "process": "chemical etching, by neutral molecules or atoms in a vacuum, with no ions, light or solvent", "equation": "*TiBr₃ + HBr(g) → *TiBr₃–Br + H (on 1 O), where Br115 is shared with Ti96", "notation": "A star marks an atom that is bound to the rest of the solid, a dot a dangling bond, and (g) one molecule or atom in the gas. A cation is written with every halogen that touches it, shared ones included, and without its other anions, so that isn't its valence.", "surface": "bare anatase TiO₂(001). The surface had already been through *Ti + *O + HBr(g) → *Ti–Br + *O–H. Then came *TiBr + *O + HBr(g) → *TiBr–Br + *O–H. Then came *TiBr₂ + *O + HBr(g) → *TiBr₂–Br + *O–H. Each earlier step gave the lowest such product that a search found, whatever its barrier. A freer search of one of those steps ended with another bond broken, and the search for this step didn't start from that form, whatever its energy.", "molecules": ["HBr, hydrogen bromide"], "series": [{"series": "A molecule parts over two of the surface's atoms (the etchant: HBr; the proton's relay: none; the earlier steps: 3 × HBr on one cation; the atoms to which its halves are drawn: a cation and O)", "what_changes": "the surface and its site", "here": "bare anatase TiO₂(001); Ti and O"}, {"series": "A molecule parts over two of the surface's atoms (the etchant: HBr; the proton's relay: none; the surface: bare anatase TiO₂(001); the atoms to which its halves are drawn: Ti and O; the earlier steps' gas: HBr)", "what_changes": "the number of earlier steps on that atom", "here": "3"}, {"series": "A molecule parts over two of the surface's atoms (the etchant: HX; the proton's relay: none; the surface: bare anatase TiO₂(001); the earlier steps: 3 × HX on one Ti; the atoms to which its halves are drawn: Ti and O)", "what_changes": "the halogen X", "here": "Br"}], "method": {"slab": "The slab was cut from the bulk crystal, with 4 trilayers, of which the lowest 2 are held. Its back is bare and relaxed. For this record DFT relaxed all but the 54 held atoms of the slab's 114 (Ti₃₆H₃O₇₂Br₃), in a periodic cell of 11.33 by 11.33 Å at 90° (1.28 nm²) that is 25 Å high.", "dft": "Plane-wave PAW DFT, with a cutoff of 540 eV (around which the plane waves fade out), a 2×2 mesh of k-points shifted from Γ by 0.5 and 0.5 of a step, Gaussian smearing of 0.01 eV and a dipole correction. Each gas is one molecule in a box, at the same cutoff. Structures were converged on r²SCAN+rVV10's own forces, to 0.03 eV/Å unless a doubt says otherwise, by our optimiser, in which a learned potential only chooses the next point. Each energy is then a single point with a search for lower electronic states, magnetic ones included. The values in HSE06-D3(BJ), rev-vdW-DF2, RPBE and ωB97M-V are such single points on r²SCAN+rVV10's structures, and not those methods' own minima or saddles. RPBE has no dispersion term, so can put a state that dispersion binds, as it does a large adsorbed molecule, far too high.", "search": "Paths were searched with the potential PET-MAD (PET-MAD-S 1.6, learned from r²SCAN without spin), with D3(BJ) added. From 2 choices of reacting atoms it relaxed 111 poses with the bonds half made, tried to climb from 19 of them to saddles, and drove the bonds from 10 other starts, and found 12 paths, repeats included. 2 of the lowest paths were then tried in DFT. The record gives one that runs downhill from the gas if there is one, and otherwise the lowest, preferring those without side reactions. Each saddle has a negative curvature in DFT, and was followed down on both sides. A lower path, or another reaction altogether, may exist. Any barrier between the gas and the path's start wasn't searched for in DFT. Beside those counts, a second search from 30 new starts, with another learned potential, offered DFT no further path.", "zero_point_terms": "They are harmonic, from the vibrations of 13 atoms at and around the reacting bonds, with all the others held.", "warnings": "The optimiser's points go through the program's interface for dynamics, which can warn of a trajectory's energy whenever the search jumps to an unrelated structure. A real change of electronic state at a given structure shows against its single point, and is then listed as a doubt."}, "known_errors": ["This sort of step hasn't been checked against measurements. Where 17 saddles from the same search were set against experiments, mostly for small molecules on silicon and metals, r²SCAN+rVV10's energy from the gas was off by 0.38 eV on average (70% of their mean size), and too low in 16.", "In a random 44 steps with a whole barrier, a harder search from another seed moved that by a mean 0.04 eV (3%), and lowered no highest saddle by over 0.05 eV, but in two it found only a barrier 0.3 or 0.5 eV (5 or 48%) higher. Of eight with a partial or stray path, it lowered one by 1.05 eV (75% of those barriers' mean). Of 11 with no barrier, it gave a saddle in one. ", "Energies are electronic ones, extrapolated to no smearing, with no zero-point, thermal or entropy terms and no spin–orbit coupling. They hold for this slab and coverage, and the slab's size wasn't varied for this case.", "A surface that earlier steps prepared may not be in its lowest form. "], "doubts": ["This slab is the plain cut, which leaves out any reconstruction of the real clean face. An adsorbate can open its strained Ti–O–Ti bridges.", "Some of these results are doubtful; see the notes after them."], "reacting_bonds": {"mechanism_searched": "The molecule's Br goes to Ti. Its H is drawn towards O, but may end elsewhere.", "site_and_mechanism": "over two bonded atoms", "bonds_to_form": ["Ti91–Br115"], "bonds_to_break": ["Br115–H116"], "pairs_that_the_search_drew_together": ["O103–H116"], "bonds_free_to_break_or_stay": ["Ti91–O103"]}, "outcome": "Three saddles were found on the path. The reacting atom loses a halogen on the way, so the path doesn't end in the named product. On its path the gas has already split at other atoms by intermediate 2, at -1.07 eV in r²SCAN+rVV10, and the way on to the named cation is uphill.", "values": [{"quantity": "barrier, for a later part of the step, on a path to another product", "definition": "The energy of saddle 3 less that of intermediate 2. It's the path's largest rise from a minimum to a later saddle.", "eV": {"r²SCAN+rVV10": 1.1, "HSE06-D3(BJ)": 1.24, "rev-vdW-DF2": 1.08, "RPBE": 1.41, "ωB97M-V": 1.23}, "agreement": "The slab's 4 methods with dispersion span 0.16 eV, or 15% of r²SCAN+rVV10's value.", "zero_point_term_to_add_eV": {"r²SCAN+rVV10": -0.12}}, {"quantity": "saddle's energy from the gas, for a later part of the step, on a path to another product", "definition": "The energy of saddle 3 less that of the reactants apart. It's negative where the saddle lies below the gas's level.", "eV": {"r²SCAN+rVV10": 0.03, "HSE06-D3(BJ)": -0.05, "rev-vdW-DF2": 0.17, "RPBE": 0.95, "ωB97M-V": 0.14}, "agreement": "The slab's 4 methods with dispersion disagree on the sign, and span 0.22 eV.", "zero_point_term_to_add_eV": {"r²SCAN+rVV10": 0.03}}, {"quantity": "reverse barrier, for a part of the step, on a path to another product", "definition": "The energy of saddle 1 less that of intermediate 2. It's the largest such rise on the way back from the path's end. Another of the path's saddles or minima, which is less sure or has reacted further, would give 1.29 eV in RPBE.", "eV": {"r²SCAN+rVV10": 1.0, "HSE06-D3(BJ)": 1.19, "rev-vdW-DF2": 0.96, "RPBE": 1.11, "ωB97M-V": 1.14}, "agreement": "The slab's 4 methods with dispersion span 0.23 eV, or 23% of r²SCAN+rVV10's value.", "zero_point_term_to_add_eV": {"r²SCAN+rVV10": -0.15}}, {"quantity": "adsorption energy", "definition": "The energy of the adsorbed complex less that of the reactants apart. It's negative where the gas binds, before it reacts. Only places near the reacting sites were searched.", "eV": {"HSE06-D3(BJ)": -0.66, "rev-vdW-DF2": -0.52, "RPBE": -0.08, "ωB97M-V": -0.6}, "zero_point_term_to_add_eV": {"r²SCAN+rVV10": 0.04}}, {"quantity": "reaction energy, with further reactions", "definition": "The energy of the path's end less that of the reactants apart. It's negative where the step releases energy. The product is the minimum in which this path ends, and may not be the lowest. It isn't that of the equation as written, since other bonds have changed too (in the path's end, Ti91–Br113 parted).", "eV": {"r²SCAN+rVV10": -0.87, "HSE06-D3(BJ)": -1.03, "rev-vdW-DF2": -0.75, "RPBE": -0.33, "ωB97M-V": -0.83}, "agreement": "The slab's 4 methods with dispersion agree on the sign, and span 0.28 eV, or 32% of r²SCAN+rVV10's value. RPBE, without dispersion, has the same sign as r²SCAN+rVV10.", "zero_point_term_to_add_eV": {"r²SCAN+rVV10": 0.15}}], "notes": ["Where two minima follow each other on the path, the saddle between them wasn't located. They can differ in conformation or in bonding."], "states": {"about": "All of these are r²SCAN+rVV10's, unless a key names another method. An atom's number is its place in the cell, and a bonded neighbour is any atom within about 1.3 times the sum of the covalent radii, which at a saddle can be a mere contact. Energies count from the surface before the step, with any arriving gas far away. An imaginary wavenumber is from DFT's curvature along a direction that the optimiser's model gave, so its size is a lower limit. Stiff vibrations are the harmonic ones above 1300 cm⁻¹, of the atoms around the reacting bonds alone. A slab's gap and edges are those of the whole thin slab at its k-points, surface states and underside included, so they aren't the material's own. Those points omit Γ, so they can overstate even the slab's gap, and serve only to compare states. Where a molecule has no bound empty level, its LUMO is a state of its box. The dipole is the whole cell's, and is positive where its positive end is on top.", "in_order": [{"state": "the surface before the step", "is": "a minimum", "lengths_Å": {"Ti91–O103": 1.84}, "stiff_vibrations_per_cm": [3511], "bonded_neighbours_Å": {"Ti91": "O100 1.78, O103 1.84, O82 2.16, Br111 2.48, Br109 2.55, Br113 2.89", "O103": "Ti91 1.84, Ti96 1.94, Ti94 2.51"}, "bader_charges_e": {"Ti91": 2.16, "O103": -1.15}, "gap_eV": {"r²SCAN+rVV10": 1.95, "HSE06-D3(BJ)": 2.85}, "band_edges_from_the_vacuum_eV": {"r²SCAN+rVV10": {"highest_filled": -7.12, "lowest_empty": -5.16}, "HSE06-D3(BJ)": {"highest_filled": -7.6, "lowest_empty": -4.74}}, "dipole_e_Å": -0.66}, {"state": "the arriving gas", "is": "a molecule of HBr", "lengths_Å": {"Br115–H116": 1.42}, "stiff_vibrations_per_cm": [2637], "bonded_neighbours_Å": {"Br115": "H116 1.42", "H116": "Br115 1.42"}, "bader_charges_e": {"Br115": -0.13, "H116": 0.13}, "homo_lumo_gap_eV": {"r²SCAN+rVV10": 6.8, "HSE06-D3(BJ)": 7.31}}, {"state": "the adsorbed complex", "is": "a minimum off the path, the lowest that was found with the gas whole, which may lie at another site", "lengths_Å": {"Br115–H116": 1.45, "Br115–Ti99": 2.82, "H116–Br113": 2.56}, "stiff_vibrations_per_cm": [2284, 3520], "bonded_neighbours_Å": {"Ti99": "O108 1.75, O81 1.96, O90 1.97, O87 1.97, O106 2.25, Br115 2.82", "Br113": "Ti94 2.52, Ti91 3.09", "Br115": "H116 1.45, Ti99 2.82", "H116": "Br115 1.45"}, "bader_charges_e": {"Ti99": 2.29, "Br113": -0.59, "Br115": -0.17, "H116": 0.21, "sum over the atoms from the gas": 0.04}, "gap_eV": {"r²SCAN+rVV10": 2.14, "HSE06-D3(BJ)": 3.04}, "dipole_e_Å": -0.56, "other_bonds_since_the_reactants": "Ti99–Br115 formed"}, {"state": "the path's start", "is": "a minimum", "energy_eV": -0.41, "lengths_Å": {"Ti91–Br115": 5.46, "Br115–H116": 1.45, "O103–H116": 3.23, "Ti91–O103": 1.86}, "other_bonds_since_the_reactants": "Ti93–Br109 and Ti99–Br115 formed, and Ti96–Br109 parted"}, {"state": "saddle 1", "is": "a saddle", "energy_eV": -0.07, "lengths_Å": {"Ti91–Br115": 4.25, "Br115–H116": 1.55, "O103–H116": 1.5, "Ti91–O103": 1.92}, "angles_deg": {"H116–Br115–Ti91": 22, "O103–Ti91–Br115": 38}, "imaginary_wavenumber_per_cm": 369, "stiff_vibrations_per_cm": [1347, 3364], "bonded_neighbours_Å": {"Ti91": "O100 1.73, O103 1.92, O82 2.15, Br111 2.47, Br109 2.53, Br113 2.98", "O103": "Ti91 1.92, Ti96 1.96", "Br115": "H116 1.55, Ti96 3.00", "H116": "Br115 1.55"}, "bader_charges_e": {"Ti91": 2.15, "O103": -1.2, "Br115": -0.38, "H116": 0.34, "sum over the atoms from the gas": -0.04}, "gap_eV": {"r²SCAN+rVV10": 2.09, "HSE06-D3(BJ)": 3.0}, "dipole_e_Å": -0.71, "other_bonds_since_the_reactants": "Ti93–Br109 and Ti96–Br115 formed, and Ti96–Br109 parted"}, {"state": "intermediate 1", "is": "a minimum", "energy_eV": -0.77, "lengths_Å": {"Ti91–Br115": 4.33, "Br115–H116": 2.26, "O103–H116": 0.99, "Ti91–O103": 2.09}, "stiff_vibrations_per_cm": [3286, 3314], "bonded_neighbours_Å": {"Ti91": "O100 1.72, O103 2.09, O82 2.10, Br111 2.42, Br109 2.52, Br113 2.90", "O103": "H116 0.99, Ti91 2.09, Ti94 2.29, Ti96 2.32", "Br115": "Ti96 2.53", "H116": "O103 0.99"}, "bader_charges_e": {"Ti91": 2.14, "O103": -1.29, "Br115": -0.57, "H116": 0.59, "sum over the atoms from the gas": 0.02}, "gap_eV": {"r²SCAN+rVV10": 1.99, "HSE06-D3(BJ)": 2.89}, "dipole_e_Å": -0.75, "other_bonds_since_the_reactants": "Ti93–Br109 and Ti96–Br115 formed, and Ti96–Br109 parted"}, {"state": "saddle 2", "is": "a saddle", "energy_eV": -0.64, "lengths_Å": {"Ti91–Br115": 4.3, "Br115–H116": 2.14, "O103–H116": 0.99, "Ti91–O103": 1.98}, "angles_deg": {"H116–Br115–Ti91": 27, "O103–Ti91–Br115": 39}, "imaginary_wavenumber_per_cm": 30, "stiff_vibrations_per_cm": [3179, 3351], "bonded_neighbours_Å": {"Ti91": "O100 1.72, O103 1.98, O82 2.06, Br111 2.36, Br109 2.54", "O103": "H116 0.99, Ti91 1.98, Ti94 2.06", "Br115": "Ti96 2.49", "H116": "O103 0.99"}, "bader_charges_e": {"Ti91": 2.14, "O103": -1.28, "Br115": -0.55, "sum over the atoms from the gas": 0.06}, "gap_eV": {"r²SCAN+rVV10": 1.8, "HSE06-D3(BJ)": 2.71}, "dipole_e_Å": -0.76, "other_bonds_since_the_reactants": "Ti93–Br109 and Ti96–Br115 formed, and Ti91–Br113, Ti96–O103 and Ti96–Br109 parted"}, {"state": "intermediate 2", "is": "a minimum", "energy_eV": -1.07, "lengths_Å": {"Ti91–Br115": 4.26, "Br115–H116": 2.05, "O103–H116": 1.0, "Ti91–O103": 2.0}, "stiff_vibrations_per_cm": [3052, 3352], "bonded_neighbours_Å": {"Ti91": "O100 1.73, O103 2.00, O82 2.10, Br111 2.33, Br109 2.52", "O103": "H116 1.00, Ti94 1.96, Ti91 2.00", "Br115": "Ti96 2.50", "H116": "O103 1.00"}, "bader_charges_e": {"Ti91": 2.13, "O103": -1.28, "Br115": -0.55, "sum over the atoms from the gas": 0.06}, "gap_eV": {"r²SCAN+rVV10": 1.76, "HSE06-D3(BJ)": 2.68}, "dipole_e_Å": -0.74, "other_bonds_since_the_reactants": "Ti93–Br109, Ti96–Br115 and Ti97–Br113 formed, and Ti91–Br113, Ti94–Br113, Ti96–O103 and Ti96–Br109 parted"}, {"state": "intermediate 3", "is": "a minimum", "energy_eV": -0.9, "lengths_Å": {"Ti91–Br115": 3.03, "Br115–H116": 2.29, "O103–H116": 0.97, "Ti91–O103": 2.07}, "other_bonds_since_the_reactants": "O84–Ti91, Ti93–Br109, Ti96–Br115 and Ti97–Br113 formed, and O82–Ti91, Ti91–Br113, Ti94–Br113, Ti96–O103 and Ti96–Br109 parted"}, {"state": "saddle 3", "is": "a saddle", "energy_eV": 0.03, "lengths_Å": {"Ti91–Br115": 2.8, "Br115–H116": 3.36, "O103–H116": 1.23, "Ti91–O103": 1.93}, "angles_deg": {"H116–Br115–Ti91": 59, "O103–Ti91–Br115": 76}, "imaginary_wavenumber_per_cm": 1340, "stiff_vibrations_per_cm": [1680, 3219], "bonded_neighbours_Å": {"Ti91": "O100 1.74, O103 1.93, O84 2.12, Br111 2.48, Br109 2.60, Br115 2.80", "O103": "H116 1.23, Ti91 1.93, Ti94 2.05", "Br115": "Ti96 2.48, Ti91 2.80", "H116": "O103 1.23, O85 1.25, Ti94 2.03"}, "bader_charges_e": {"Ti91": 2.12, "O103": -1.26, "Br115": -0.54, "H116": 0.62, "sum over the atoms from the gas": 0.08}, "gap_eV": {"r²SCAN+rVV10": 1.7, "HSE06-D3(BJ)": 2.63}, "dipole_e_Å": -0.82, "other_bonds_since_the_reactants": "O84–Ti91, O85–H116, Ti93–Br109, Ti94–Br111, Ti94–H116, Ti96–Br115 and Ti97–Br113 formed, and O82–Ti91, Ti91–Br113, Ti94–Br113, Ti96–O103 and Ti96–Br109 parted"}, {"state": "intermediate 4", "is": "a minimum", "energy_eV": -0.71, "lengths_Å": {"Ti91–Br115": 2.77, "Br115–H116": 3.72, "O103–H116": 2.38, "Ti91–O103": 1.85}, "other_bonds_since_the_reactants": "O85–H116, Ti93–Br109, Ti96–Br115 and Ti97–Br113 formed, and O82–Ti91, Ti91–Br113, Ti94–Br113, Ti96–O103 and Ti96–Br109 parted"}, {"state": "the path's end", "is": "a minimum", "energy_eV": -0.87, "lengths_Å": {"Ti91–Br115": 2.77, "Br115–H116": 5.72, "O103–H116": 3.81, "Ti91–O103": 1.86}, "stiff_vibrations_per_cm": [3020, 3338], "bonded_neighbours_Å": {"Ti91": "O100 1.76, O103 1.86, Br111 2.36, Br109 2.58, Br115 2.77", "O103": "Ti94 1.79, Ti91 1.86", "Br115": "Ti96 2.51, Ti91 2.77", "H116": "O85 1.00"}, "bader_charges_e": {"Ti91": 2.1, "O103": -1.13, "Br115": -0.55, "H116": 0.64, "sum over the atoms from the gas": 0.08}, "gap_eV": {"r²SCAN+rVV10": 1.96, "HSE06-D3(BJ)": 2.88}, "dipole_e_Å": -0.81, "other_bonds_since_the_reactants": "O85–H116, Ti93–Br109, Ti96–Br115 and Ti97–Br113 formed, and O82–Ti91, Ti91–Br113, Ti94–Br113, Ti96–O103 and Ti96–Br109 parted"}]}, "structures": {"about": "Positions in Å of the reacting groups and the atoms that hold them, with the vacuum along +z. The minima and saddles are r²SCAN+rVV10's. The slab is periodic in its plane, so two bonded atoms may be printed a cell apart.", "the path's start": "O82 13.27 1.95 13.80; O84 13.14 -2.33 13.13; O85 16.99 2.04 13.27; Ti91 12.88 0.23 14.94; Ti94 15.25 2.37 13.84; Ti96 15.02 -2.09 13.59; Ti99 18.82 -2.07 13.69; O100 11.56 -0.21 13.89; O103 14.50 -0.49 14.36; Br109 12.29 -1.90 16.23; Br111 11.97 1.66 16.68; Br113 15.79 1.64 16.14; Br115 17.79 -1.71 16.35; H116 17.21 -0.40 16.10", "saddle 1": "O82 13.17 2.03 13.58; O84 13.19 -2.24 13.15; O85 16.95 1.95 13.36; Ti91 12.84 0.37 14.90; Ti94 15.18 2.36 13.81; Ti96 15.07 -2.06 13.63; Ti99 18.85 -2.02 13.63; O100 11.60 -0.17 13.81; O103 14.54 -0.30 14.31; Br109 12.40 -1.75 16.21; Br111 11.41 1.70 16.41; Br113 14.99 1.92 16.25; Br115 16.37 -1.54 16.28; H116 15.48 -0.61 15.42", "saddle 2": "O82 13.08 2.18 13.59; O84 13.28 -1.90 13.27; O85 16.97 2.02 13.22; Ti91 12.52 0.66 14.86; Ti94 15.22 2.21 13.89; Ti96 15.13 -2.25 13.75; Ti99 18.85 -2.04 13.61; O100 11.33 0.01 13.80; O103 14.46 0.41 14.52; Br109 12.22 -1.49 16.19; Br111 11.66 2.04 16.56; Br113 16.46 2.06 16.10; Br115 15.84 -1.77 16.09; H116 14.98 0.01 15.26", "saddle 3": "O82 13.09 2.37 13.19; O84 13.31 -1.89 13.45; O85 16.85 1.47 13.44; Ti91 13.24 -0.20 14.71; Ti94 14.97 2.25 13.60; Ti96 15.19 -2.30 13.72; Ti99 18.89 -2.15 13.59; O100 11.72 -0.05 13.89; O103 14.87 0.21 13.76; Br109 11.75 -1.64 16.27; Br111 13.68 1.78 16.14; Br113 18.94 1.91 16.27; Br115 15.23 -1.60 16.10; H116 16.05 0.54 13.65", "the path's end": "O82 13.13 2.49 13.15; O84 13.28 -1.90 13.36; O85 17.07 2.18 13.62; Ti91 13.01 -0.02 15.13; Ti94 15.01 2.21 13.63; Ti96 15.10 -2.33 13.74; Ti99 18.84 -2.12 13.59; O100 11.65 -0.05 14.02; O103 14.56 0.63 14.33; Br109 11.62 -1.85 16.32; Br111 12.60 1.74 16.65; Br113 19.62 1.91 16.21; Br115 15.07 -1.58 16.13; H116 17.40 3.11 13.82"}, "notes_on_the_results": {"doubts": ["By intermediate 2, Ti97–Br113 formed too. The search didn't ask for that, and the energies include it.", "By the path's end, Ti91–Br113 parted too. The search didn't ask for that, and the energies include it.", "By the path's start Br109 has already moved by over 1 Å, with Ti93–Br109 formed, and Ti96–Br109 parted. No saddle was located for that, and one may lie higher."]}, "run_times": ["search for the lowest product with the learned potential PET-MAD and D3(BJ), 6 runs (110 to 116 atoms): 492 to 622 s each on 16 vCPUs (AMD EPYC, Intel Xeon).", "r²SCAN+rVV10 relaxation, with the learned potential PET-MAD choosing the steps, 20 runs (108 to 116 atoms): 91 to 618 s each on 16 vCPUs (AMD EPYC, Intel Xeon).", "r²SCAN+rVV10 single point, with a search for lower electronic states, 29 runs (108 to 116 atoms): 184 to 713 s each on 16 vCPUs (AMD EPYC, AMD EPYC 9755, Intel Xeon, Intel Xeon 6975P-C, Intel Xeon Platinum 8488C).", "r²SCAN+rVV10 relaxation of a molecule in the DFT code, with the learned potential PET-MAD choosing the steps (2 atoms): 13 s on 8 vCPUs (AMD EPYC).", "r²SCAN+rVV10 single point of a molecule in the DFT code, with a search for lower electronic states (2 atoms): 16 s on 8 vCPUs (AMD EPYC).", "relaxations with the learned potential PET-MAD and D3(BJ) (114 atoms): 339 s on 8 vCPUs (AMD EPYC).", "search for the step's paths with the learned potential PET-MAD and D3(BJ) (116 atoms): 3,635 s on 16 vCPUs (Intel Xeon).", "starts for a second search with the learned potential PET-MAD and D3(BJ) (116 atoms): 419 s on 8 vCPUs (AMD EPYC).", "searches for saddles and their ends with a learned potential, and not DFT (116 atoms): 123 s on one shared H100.", "r²SCAN+rVV10 search for saddles and their ends in the DFT code, with the learned potential PET-MAD choosing the steps, 3 runs (116 atoms): 2,225 to 21,735 s each on 16 vCPUs (Intel Xeon).", "rev-vdW-DF2 single point of a molecule in the DFT code, with a search for lower electronic states (2 atoms): 11 s on 8 vCPUs (AMD EPYC).", "RPBE single point of a molecule in the DFT code, with a search for lower electronic states (2 atoms): 6 s on 8 vCPUs (AMD EPYC).", "HSE06-D3(BJ) single point of a molecule in the DFT code, with a search for lower electronic states (2 atoms): 13 s on 8 vCPUs (AMD EPYC).", "ωB97M-V single point of a molecule in the DFT code, with a search for lower electronic states (2 atoms): 33 s on 8 vCPUs (AMD EPYC).", "rev-vdW-DF2 single point, with a search for lower electronic states (114 atoms): 101 s on 16 vCPUs (AMD EPYC).", "RPBE single point, with a search for lower electronic states (114 atoms): 117 s on 16 vCPUs (AMD EPYC).", "HSE06-D3(BJ) single point, with a search for lower electronic states (114 atoms): 32 s on one H100.", "ωB97M-V single point, with a search for lower electronic states (114 atoms): 75 s on one H100.", "rev-vdW-DF2 single points on 7 structures in the DFT code, with a search for lower electronic states (116 atoms): 612 s on 16 vCPUs (AMD EPYC).", "RPBE single points on 7 structures in the DFT code, with a search for lower electronic states (116 atoms): 1,182 s on 16 vCPUs (AMD EPYC 9755).", "HSE06-D3(BJ) single points on 7 structures in the DFT code, with a search for lower electronic states (116 atoms): 232 s on one H100.", "ωB97M-V single points on 7 structures in the DFT code, with a search for lower electronic states (116 atoms): 566 s on one H100.", "r²SCAN+rVV10 force constants by finite differences in the DFT code, 8 runs (114 to 116 atoms): 2,256 to 2,874 s each on 16 vCPUs (AMD EPYC 9755).", "r²SCAN+rVV10 force constants by finite differences in the DFT code (2 atoms): 20 s on 8 vCPUs (AMD EPYC)."]}